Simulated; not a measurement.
{"formula": "Tl3Np2PuSe6", "space_group": "C2/m", "property": "magnetic ground state among collinear orders", "method": {"name": "r²SCAN+rVV10", "program": "dft", "known_error": "On compounds of Ce, Yb and the actinides in our tests, it told rightly whether a magnet has a net moment or is an antiferromagnet in 29 of 41, and gave moments to 30 of 43 that have no magnetic order."}, "notes": ["The moments are spins alone, and a site's is that within a sphere whose radius is about 0.4 of its atom's shortest bond.", "A label such as Se1 counts that element's sites, in the structure's order.", "A partly filled 5f shell has several states in r²SCAN, and a calculation can end in one that is up to 0.1 eV per atom above the lowest, with another gap and another ranking of the magnetic orders.", "The moments on neptunium and plutonium are the spins alone, without the orbital moment, which opposes the spin and is usually as large or larger. The real moments on neptunium and plutonium, and their order, may be quite different, or they may vanish. With five 5f electrons plutonium's real moment is about 1 μB at most, and with six it is zero, so a larger spin here doesn't mean a larger real moment.", "The fillings of the 5f orbitals in these states weren't compared, so some of the difference between them may not be a coupling of the spins."], "caution": "Some of these results are doubtful; see the notes after them.", "structure": {"cell": {"a": 7.349, "b": 12.831, "c": 8.024, "beta": 108}, "sites": [["Tl", "2a", 0, 0, 0], ["Tl", "4g", 0, 0.3339, 0], ["Np", "4h", 0, 0.1667, 0.5], ["Pu", "2d", 0, 0.5, 0.5], ["Se", "4i", 0.2373, 0, 0.7097], ["Se", "8j", 0.2363, 0.3336, 0.7098]], "relaxed_in": "r²SCAN+rVV10", "starting_structure": "a calculated one from the Alexandria database"}, "values": {"magnetic_order": "antiferromagnetic", "kind_of_order_is_decided_in_this_method": true, "net_moment_μB_per_formula_unit": 0.0, "site_moments_μB": {"Np": [3.71, -3.71], "Pu": [4.88, -4.88], "Se1": [0.05, -0.05], "Se2": [0.05, -0.05]}, "list_of_orders": [{"order": "the ground state's order (spins opposed in none of the Np–Pu pairs at 4.25 Å, none of the Np–Np pairs at 4.25 Å, none at 4.28 Å and all of the Np–Pu pairs at 8.00 Å)", "energy_meV_per_magnetic_atom": -4.5}, {"order": "spins opposed in 1/4 of the Np–Pu pairs at 4.25 Å, 1/4 of the Np–Np pairs at 4.25 Å, half at 4.28 Å and 3/4 of the Np–Pu pairs at 8.00 Å", "energy_meV_per_magnetic_atom": -1.1}, {"order": "parallel spins", "energy_meV_per_magnetic_atom": 0}, {"order": "Np opposed to Pu (spins opposed in all of the Np–Pu pairs at 4.25 Å, none of the Np–Np pairs at 4.25 Å, none at 4.28 Å and all of the Np–Pu pairs at 8.00 Å)", "energy_meV_per_magnetic_atom": 13.3}]}, "ground_state": {"method": "r²SCAN+rVV10", "program": "dft", "energy_above_hull_meV_per_atom": 0}, "notes_on_the_results": {"notes": ["By their coarse meshes of k-points, the list's energies can be several meV off.", "Spins are parallel out to 7.39 Å, and opposed in all of the Np–Pu pairs at 8.02 Å and in all of the Np–Np pairs at 8.02 Å. The spins form alternating (001) layers, 7.6 Å apart.", "This is the lowest state found from 14 collinear starts. The list's distances and energies, per Np or Pu atom, are from rougher runs with fewer k-points, on the structure relaxed from parallel spins. With the two compared states relaxed and with the full k-points, this state lies 141 meV per Np or Pu atom below parallel spins. The list leaves out further states, from +1.8 up.", "r²SCAN puts the filled 5f levels of neptunium and plutonium too high and the empty ones too low, so the real gap may be much wider than r²SCAN's. The ground state leaves out spin–orbit coupling, which may narrow or close its gap.", "Its bands and formation energy have no values with spin–orbit coupling, since the further runs for that didn't find the crystal's gap again, even without the coupling.", "The sizes of their spin moments in μB with the coupling, and in brackets without it, are: Np 3.55 (3.72), Pu 4.72 (4.88)."]}}